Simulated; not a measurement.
{"material": "amorphous SiO₂/largely crystalline HfO₂ with an oxide layer of 75% Be and 25% Ta", "family": "dipole layers between amorphous silica and largely crystalline hafnia", "design": {"dopant": "Be", "codopant": "Ta", "share": 25}, "added_cations_1e14_per_cm2": {"Be": 5.44, "Ta": 1.81}, "method": "Learned potentials made this structure. NEP89 quenched the two films, and PET-MAD relaxed them, and then, with every mass set to 25 u, melted the middle of the stack at 5000 K, held it at 3200 K for 4.5 ps, cooled it to 1400 K in 9 ps and then to 100 K, and relaxed it. r²SCAN at 500 eV (PAW, Γ point, dipole correction) then relaxed it for up to 12 steps, towards 0.12 eV/Å. Atoms tagged 0 stayed where the potentials put them, and those tagged 2 moved as one body. The undoped stacks' and crystalline oxides' values were calculated beforehand in the DFT code, with the same PAW files. A threshold shift is the vacuum step of a blank, which is the same stack with a layer of HfO₂, less this stack's.", "check_against_measurements": "This method missed its check: for six elements, differences between mean shifts were 0.32 V off, where 0.25 was allowed and predicting no change gives 0.44. That supports a large change's direction, and not its size. The other quantities are unchecked. No measured shift was compared for Be.", "limits": "There is no silicon channel, gate metal or fixed charge, and the layer was put at the interface by hand. The potentials have no explicit long-range electrostatics. PET-MAD's energies favour large dipoles more than r²SCAN's do, so it probably exaggerates differences between layers. The slab's free faces can set its gap. The melt's height is fixed by an assumed volume for each oxide, which the added thickness mostly repeats.", "note": "This is one small glass. Its step scatters from glass to glass by 0.6 to 1.2 V, depending on the layer, so only the mean of many is a prediction. A state's shares are as the DFT code divides it among the atoms, and another division would give other shares.", "zero_of_the_shifts": "The blank only adds HfO₂ to HfO₂, which should shift nothing, yet its vacuum step lies 0.26 ± 0.05 V from that of the stack with no layer, for an unknown cause. So the zero of these shifts is unsure by about that much, and those from the blank were mostly more negative than the measured ones.", "threshold_shift_of_all_cells_V": {"mean": 0.172, "standard_error": 0.075, "cells": 128, "mean_from_the_stack_with_no_layer": 0.437}, "r2SCAN": {"vacuum_step_hafnia_less_silica_eV": -1.998, "slab_gap_eV": 3.51, "highest_filled_state_shares": {"O": 0.93, "Si": 0.01, "Hf": 0.03, "Be": 0.03, "Ta": 0.0}, "lowest_empty_state_shares": {"O": 0.39, "Si": 0.0, "Hf": 0.6, "Be": 0.0, "Ta": 0.0}, "threshold_shift_V": 0.157, "largest_force_left_eV_per_angstrom": 0.085, "dopants": {"Be": {"effective_coordination_number": 3.19, "oxygen_bond_angstrom": 1.584, "share_of_its_oxygens_on_Si": 0.25, "share_of_its_oxygens_on_Hf": 0.69}, "Ta": {"effective_coordination_number": 4.35, "oxygen_bond_angstrom": 1.884, "share_of_its_oxygens_on_Si": 0.56, "share_of_its_oxygens_on_Hf": 0.33}}, "Si_O_Si_bridges": 42, "oxygens_on_one_Si": 12, "O_O_bonds": 0}, "structure_from_the_learned_potentials": {"cell_angstrom": [10.5, 10.5, 28.0], "elements": "O Si O Si O O Si Si O Si O Si O O O O Si O O O O Si Si O O O Si O O O O O Si O O O O Si O O O O Si O O Si Si Si O O O Si O O Si O O O O O O Si Si O O O O O Si Si Si Si O Hf O O Hf O O O Hf Hf O O O Hf O Hf O Hf O O Hf O O O O Hf O O O O O Hf Hf O O Hf Hf O O Hf Hf O Hf O O Hf O O O O O O O O Hf O Hf O Hf O O O O O O Hf O O O Hf Hf Hf Be O Ta O O O O O O Be Be O O Be O Be O Ta Be", "tags": "0011100001111100010101111001100101010111011010111111001101100000000000111122222221121211112122221211111121212222222221211112222111221212111121111111111111111111111", "positions_angstrom": [[10.264, 2.8, 5.317], [2.263, 7.018, 6.861], [2.22, 4.765, 12.663], [6.828, 0.145, 12.584], [3.383, 7.317, 11.005], [3.798, 2.827, 8.106], [10.419, 5.594, 7.357], [8.931, 3.667, 5.826], [3.517, 6.931, 5.858], [2.902, 4.942, 14.108], [5.137, 1.615, 9.919], [3.712, 2.35, 9.651], [8.526, 4.376, 11.238], [2.819, 9.815, 11.998], [2.628, 7.058, 8.442], [5.298, 7.05, 7.682], [6.586, 6.3, 8.274], [7.942, 9.549, 13.022], [7.691, 7.498, 8.339], [8.848, 6.836, 10.551], [1.378, 5.684, 6.678], [7.988, 8.872, 14.496], [3.939, 8.711, 11.598], [9.163, 2.403, 9.798], [0.537, 0.151, 10.946], [4.754, 1.205, 6.165], [3.985, 2.627, 6.502], [6.775, 0.065, 10.971], [1.983, 1.731, 12.654], [5.816, 10.239, 8.135], [1.142, 0.468, 5.947], [1.927, 5.968, 14.93], [9.658, 3.0, 8.387], [6.803, 5.346, 15.188], [2.437, 2.69, 5.953], [1.075, 8.307, 15.959], [10.167, 6.987, 8.133], [7.74, 5.731, 10.955], [3.346, 3.65, 10.545], [4.692, 9.378, 10.313], [7.506, 3.908, 5.039], [1.062, 8.189, 10.282], [5.628, 0.071, 9.768], [3.308, 9.922, 7.257], [7.904, 9.99, 15.627], [5.055, 7.336, 6.095], [0.384, 9.567, 9.766], [9.058, 7.628, 9.15], [6.596, 5.673, 9.784], [7.091, 1.644, 13.206], [9.339, 9.18, 9.47], [1.988, 4.327, 11.144], [1.452, 8.335, 6.353], [1.031, 9.946, 8.354], [2.172, 7.068, 9.977], [2.649, 1.218, 10.091], [5.306, 8.948, 5.871], [1.595, 5.621, 10.281], [4.796, 8.273, 12.903], [5.923, 6.235, 5.229], [10.247, 4.506, 8.539], [1.723, 9.815, 6.932], [6.281, 4.722, 5.8], [6.855, 5.044, 7.29], [4.933, 3.802, 5.872], [8.547, 2.899, 7.208], [9.44, 5.187, 6.135], [0.447, 2.175, 7.802], [0.943, 2.064, 6.232], [4.836, 10.209, 6.83], [2.005, 0.646, 11.489], [9.604, 3.154, 11.198], [5.565, 0.035, 13.732], [0.414, 9.246, 17.703], [0.603, 6.358, 22.897], [0.598, 8.8, 22.959], [9.353, 2.412, 22.536], [2.349, 6.408, 20.939], [4.099, 6.357, 22.896], [2.35, 1.16, 20.955], [2.349, 7.654, 22.528], [0.75, 3.636, 17.27], [10.226, 5.775, 16.847], [9.349, 9.132, 21.146], [4.11, 5.131, 19.399], [5.852, 2.412, 22.536], [4.077, 10.44, 19.286], [5.662, 1.394, 18.885], [0.456, 3.271, 15.24], [2.339, 6.201, 18.849], [5.847, 6.412, 20.938], [5.791, 0.083, 17.352], [0.602, 4.995, 21.42], [2.35, 3.878, 21.139], [7.601, 8.8, 22.961], [0.6, 3.557, 22.955], [7.561, 0.125, 19.324], [9.35, 7.656, 22.529], [9.21, 3.318, 17.43], [7.187, 2.55, 18.401], [9.058, 8.157, 17.885], [6.946, 6.104, 12.334], [0.594, 2.416, 18.949], [9.536, 6.397, 18.772], [4.1, 10.247, 21.437], [0.785, 10.364, 19.353], [9.353, 6.408, 20.942], [1.912, 1.992, 14.652], [7.601, 10.248, 21.439], [5.852, 3.883, 21.142], [7.602, 1.115, 22.914], [2.351, 2.41, 22.537], [0.6, 10.247, 21.437], [9.354, 3.878, 21.137], [7.604, 4.994, 21.418], [0.604, 1.113, 22.913], [4.098, 8.798, 22.957], [9.135, 1.761, 18.806], [4.102, 1.112, 22.912], [6.251, 8.037, 17.831], [1.954, 2.038, 16.884], [9.2, 7.846, 14.679], [9.453, 0.265, 17.544], [5.851, 9.136, 21.149], [7.604, 3.557, 22.951], [5.851, 1.164, 20.955], [5.85, 7.654, 22.528], [3.974, 8.993, 15.525], [7.624, 9.584, 17.551], [6.102, 2.244, 15.692], [4.1, 4.994, 21.42], [2.349, 9.133, 21.146], [7.673, 5.624, 19.139], [9.351, 1.159, 20.956], [3.864, 7.401, 18.33], [7.598, 6.36, 22.892], [4.038, 2.533, 18.6], [2.305, 1.178, 18.695], [0.532, 5.093, 19.274], [2.403, 9.931, 17.411], [4.1, 3.555, 22.953], [7.193, 3.615, 16.442], [4.339, 9.164, 17.497], [5.76, 6.239, 18.694], [4.92, 9.145, 14.226], [6.515, 8.089, 14.69], [0.144, 6.63, 15.213], [0.838, 7.594, 18.792], [4.313, 5.749, 13.934], [9.96, 5.39, 14.038], [9.507, 2.484, 12.641], [1.882, 0.109, 14.887], [5.538, 4.684, 17.458], [6.116, 1.375, 14.476], [9.778, 3.919, 14.469], [2.546, 4.682, 17.558], [0.669, 3.437, 10.96], [8.311, 2.474, 13.544], [8.398, 3.306, 14.801], [2.33, 9.39, 15.612], [3.249, 3.511, 14.733], [6.036, 6.387, 13.932], [4.056, 4.072, 18.067]]}, "structure_after_r2SCAN": {"cell_angstrom": [10.5, 10.5, 28.0], "elements": "O Si O Si O O Si Si O Si O Si O O O O Si O O O O Si Si O O O Si O O O O O Si O O O O Si O O O O Si O O Si Si Si O O O Si O O Si O O O O O O Si Si O O O O O Si Si Si Si O Hf O O Hf O O O Hf Hf O O O Hf O Hf O Hf O O Hf O O O O Hf O O O O O Hf Hf O O Hf Hf O O Hf Hf O Hf O O Hf O O O O O O O O Hf O Hf O Hf O O O O O O Hf O O O Hf Hf Hf Be O Ta O O O O O O Be Be O O Be O Be O Ta Be", "tags": "0011100001111100010101111001100101010111011010111111001101100000000000111122222221121211112122221211111121212222222221211112222111221212111121111111111111111111111", "positions_angstrom": [[10.264, 2.8, 5.317], [2.263, 7.018, 6.861], [2.298, 4.742, 12.622], [6.931, 0.181, 12.481], [3.419, 7.311, 10.971], [3.798, 2.827, 8.106], [10.419, 5.594, 7.357], [8.931, 3.667, 5.826], [3.517, 6.931, 5.858], [3.033, 4.908, 14.039], [5.178, 1.625, 9.92], [3.746, 2.332, 9.635], [8.586, 4.345, 11.222], [2.878, 9.792, 11.96], [2.628, 7.058, 8.442], [5.298, 7.05, 7.682], [6.586, 6.3, 8.274], [8.066, 9.597, 12.883], [7.691, 7.498, 8.339], [8.892, 6.815, 10.53], [1.378, 5.684, 6.678], [8.138, 8.888, 14.337], [3.997, 8.693, 11.552], [9.185, 2.372, 9.79], [0.583, 0.139, 10.941], [4.754, 1.205, 6.165], [3.985, 2.627, 6.502], [6.863, 0.085, 10.878], [2.107, 1.746, 12.55], [5.816, 10.239, 8.135], [1.142, 0.468, 5.947], [2.068, 5.937, 14.87], [9.658, 3.0, 8.387], [6.945, 5.417, 15.161], [2.437, 2.69, 5.953], [1.195, 8.294, 15.797], [10.167, 6.987, 8.133], [7.801, 5.696, 10.923], [3.394, 3.628, 10.529], [4.764, 9.376, 10.298], [7.506, 3.908, 5.039], [1.074, 8.176, 10.288], [5.667, 0.085, 9.742], [3.308, 9.922, 7.257], [8.096, 10.005, 15.471], [5.055, 7.336, 6.095], [0.397, 9.553, 9.766], [9.064, 7.63, 9.14], [6.635, 5.648, 9.777], [7.156, 1.69, 13.093], [9.35, 9.175, 9.482], [2.036, 4.306, 11.109], [1.452, 8.335, 6.353], [1.031, 9.946, 8.354], [2.183, 7.059, 9.974], [2.701, 1.166, 10.022], [5.306, 8.948, 5.871], [1.622, 5.61, 10.277], [4.886, 8.254, 12.834], [5.923, 6.235, 5.229], [10.247, 4.506, 8.539], [1.723, 9.815, 6.932], [6.281, 4.722, 5.8], [6.855, 5.044, 7.29], [4.933, 3.802, 5.872], [8.547, 2.899, 7.208], [9.44, 5.187, 6.135], [0.447, 2.175, 7.802], [0.943, 2.064, 6.232], [4.836, 10.209, 6.83], [2.072, 0.615, 11.429], [9.67, 3.125, 11.166], [5.665, 0.048, 13.622], [0.525, 9.206, 17.536], [0.718, 6.329, 22.71], [0.713, 8.77, 22.772], [9.468, 2.382, 22.349], [2.464, 6.378, 20.752], [4.214, 6.327, 22.709], [2.465, 1.13, 20.768], [2.464, 7.624, 22.341], [0.858, 3.618, 17.134], [10.33, 5.755, 16.661], [9.464, 9.103, 20.959], [4.213, 5.098, 19.222], [5.967, 2.382, 22.349], [4.208, 10.4, 19.111], [5.78, 1.363, 18.69], [0.544, 3.25, 15.116], [2.453, 6.174, 18.661], [5.962, 6.382, 20.751], [5.913, 0.049, 17.16], [0.717, 4.965, 21.234], [2.465, 3.848, 20.952], [7.716, 8.77, 22.774], [0.716, 3.527, 22.768], [7.673, 0.089, 19.145], [9.465, 7.626, 22.342], [9.321, 3.322, 17.311], [7.303, 2.533, 18.28], [9.165, 8.123, 17.7], [7.042, 6.096, 12.307], [0.713, 2.38, 18.798], [9.64, 6.358, 18.566], [4.215, 10.217, 21.25], [0.901, 10.323, 19.18], [9.468, 6.378, 20.755], [2.007, 1.973, 14.537], [7.716, 10.218, 21.252], [5.967, 3.853, 20.954], [7.717, 1.085, 22.727], [2.466, 2.38, 22.35], [0.715, 10.217, 21.25], [9.469, 3.848, 20.95], [7.719, 4.964, 21.231], [0.719, 1.083, 22.726], [4.213, 8.769, 22.77], [9.26, 1.732, 18.649], [4.217, 1.083, 22.725], [6.361, 8.018, 17.675], [2.06, 2.014, 16.74], [9.331, 7.839, 14.486], [9.578, 0.245, 17.391], [5.966, 9.107, 20.962], [7.719, 3.527, 22.764], [5.966, 1.134, 20.768], [5.965, 7.625, 22.341], [4.076, 8.97, 15.383], [7.747, 9.558, 17.369], [6.192, 2.257, 15.583], [4.215, 4.964, 21.233], [2.464, 9.103, 20.959], [7.778, 5.599, 18.95], [9.466, 1.129, 20.769], [3.981, 7.364, 18.156], [7.714, 6.33, 22.705], [4.152, 2.498, 18.434], [2.42, 1.143, 18.517], [0.648, 5.059, 19.085], [2.523, 9.901, 17.256], [4.215, 3.526, 22.766], [7.299, 3.621, 16.33], [4.468, 9.134, 17.342], [5.862, 6.215, 18.517], [5.027, 9.161, 14.114], [6.656, 8.138, 14.577], [0.273, 6.612, 15.031], [0.94, 7.554, 18.62], [4.44, 5.71, 13.863], [10.121, 5.363, 13.86], [9.611, 2.448, 12.608], [1.989, 0.088, 14.745], [5.626, 4.648, 17.304], [6.182, 1.414, 14.349], [9.891, 3.905, 14.32], [2.664, 4.646, 17.388], [0.727, 3.407, 10.906], [8.385, 2.486, 13.465], [8.486, 3.363, 14.685], [2.439, 9.377, 15.48], [3.372, 3.467, 14.65], [6.142, 6.413, 13.884], [4.161, 4.04, 17.899]]}, "run_times": ["melt and quench of 2 cells with the learned potential PET-MAD, 64 runs (163 atoms): 3,108 to 7,064 s each on 4 vCPUs (AMD EPYC).", "r²SCAN relaxation, 128 runs (163 atoms): 104 to 1,560 s each on 16 vCPUs (AMD EPYC, Intel Xeon).", "HSE06 single point, 4 runs (163 atoms): 369 to 661 s each on 16 vCPUs (AMD EPYC, Intel Xeon)."]}